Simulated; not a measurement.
{"formula": "HfZrCoCu", "space_group": "Amm2", "property": "magnetic ground state among collinear orders", "method": {"name": "r²SCAN", "program": "dft", "known_error": "On metals of V to Ni other than oxides and halides in our tests, it told rightly whether a magnet has a net moment or is an antiferromagnet in 82 of 96, made strong magnets' net moments 14% too large on average, and gave moments to 13 of 22 that have no magnetic order. Its competing phases and elements may have used any of our builds. Put on one zero, their energies agreed within 0.13 meV per atom in nine of ten, but about one magnetic run in fifty ended in another state."}, "notes": ["The moments are spins alone, and a site's is that within a sphere whose radius is about 0.4 of its atom's shortest bond.", "The values with spin–orbit coupling rest on a further run, with no atom moved and the spins started along c. All the others leave it out.", "r²SCAN puts the magnetic metals Cr, Fe and Co too low in energy beside many of their compounds, so one that has been made can seem unstable, most of all where that element is among its competing phases.", "Plain r²SCAN's moments in the antiferromagnetic metals that we tested were about right where the measured ones are large, but 1 to 2 μB too high where those are about 2 μB or less. Plain r²SCAN also gives moments, small or large, to many metals that have no magnetic order."], "caution": "Some of these results are doubtful; see the notes after them.", "structure": {"cell": {"a": 4.16, "b": 3.224, "c": 9.947}, "sites": [["Hf", "2a", 0, 0, 0], ["Zr", "2b", 0.5, 0, 0.2829], ["Co", "2b", 0.5, 0, 0.5564], ["Cu", "2a", 0, 0, 0.7199]], "relaxed_in": "r²SCAN", "starting_structure": "a calculated one from the Alexandria database"}, "values": {"magnetic_order": "antiferromagnetic", "kind_of_order_is_decided_in_this_method": true, "net_moment_μB_per_formula_unit": 0.0, "site_moments_μB": {"Co": [1.05, -1.05]}, "with_spin_orbit": {"sizes_of_spin_moments_μB": {"Co": 1.04}}, "without_it_on_the_same_k_points": {"sizes_of_spin_moments_μB": {"Co": 1.05}}, "list_of_orders": [{"order": "the ground state's order (spins opposed in none of the Co–Co pairs at 3.21 Å, all at 4.15 Å and all at 5.25 Å)", "energy_meV_per_magnetic_atom": -17.8}, {"order": "spins opposed in none of the Co–Co pairs at 3.21 Å, all at 4.15 Å and half at 5.25 Å", "energy_meV_per_magnetic_atom": -13.5}, {"order": "spins opposed in none of the Co–Co pairs at 3.21 Å, all at 4.15 Å and 3/4 at 5.25 Å", "energy_meV_per_magnetic_atom": -13.3}, {"order": "spins opposed in none of the Co–Co pairs at 3.21 Å, none at 4.15 Å and half at 5.25 Å", "energy_meV_per_magnetic_atom": -10.8}, {"order": "parallel spins", "energy_meV_per_magnetic_atom": 0}, {"order": "spins opposed in all of the Co–Co pairs at 3.21 Å, all at 4.15 Å and 1/4 at 5.25 Å (0.8 μB on Co)", "energy_meV_per_magnetic_atom": 47}]}, "ground_state": {"method": "r²SCAN", "program": "dft", "energy_above_hull_meV_per_atom": 79}, "notes_on_the_results": {"notes": ["By their coarse meshes of k-points, the list's energies can be several meV off.", "Spins are parallel out to 3.22 Å, and opposed in all of the Co–Co pairs at 4.16 Å and in all at 5.23 Å. The spins form alternating (102) layers, 3.2 Å apart.", "This is the lowest state found from 11 collinear starts. The list's distances and energies, per Co, are from rougher runs with fewer k-points, on the structure relaxed from parallel spins. With the two compared states relaxed and with the full k-points, this state lies 19.3 meV per Co below parallel spins. The list leaves out further states, from +32 up."]}}